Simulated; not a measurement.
{"formula": "La2MgCoAl", "space_group": "P4/mmm", "property": "electric field gradients and quadrupole couplings", "method": {"name": "r²SCAN", "program": "dft", "known_error": "In our tests on 74 crystals, none a known magnet or with a U, 83 quadrupole couplings lay typically 10% from the measured ones, but small ones can be far off, and in four salts with nearly degenerate d orbitals Fe's Mössbauer splittings were mostly 1.6 to 3 times too large."}, "notes": ["The gradients are for atoms at rest. Vzz is the tensor's principal value of largest size. A coupling is the size of eQVzz/h, for the isotope's tabulated quadrupole moment Q (Stone, IAEA, INDC(NDS)-0833, 2021).", "The gradients are those of the magnetic state, whose order, uneven filling of the orbitals or slight distortion can give a site a gradient or an asymmetry that the structure's symmetry forbids. Where it makes a site's atoms differ, the largest is given. An NQR line leaves out the hyperfine field of that order, which would split it.", "The remaining notes are on the crystal's structure and ground state.", "r²SCAN puts the magnetic metals Cr, Fe and Co too low in energy beside many of their compounds, so one that has been made can seem unstable, most of all where that element is among its competing phases."], "caution": "Some of these results are doubtful; see the notes after them.", "structure": {"cell": {"a": 5.301, "c": 4.728}, "sites": [["La", "2e", 0, 0.5, 0.5], ["Mg", "1a", 0, 0, 0], ["Co", "1d", 0.5, 0.5, 0.5], ["Al", "1c", 0.5, 0.5, 0]], "relaxed_in": "r²SCAN", "starting_structure": "a calculated one from the Alexandria database"}, "values": {"sites": {"La": {"Vzz_1e21_V_per_m2": -6.57, "asymmetry": 0.88, "isotope": "139La", "quadrupole_coupling_size_MHz": 32.7, "highest_NQR_line_MHz": 6.43}, "Mg": {"Vzz_1e21_V_per_m2": -0.87, "asymmetry": 0.0, "isotope": "25Mg", "quadrupole_coupling_size_MHz": 4.19, "highest_NQR_line_MHz": 1.26}, "Co": {"Vzz_1e21_V_per_m2": -13.4, "asymmetry": 0.0, "isotope": "59Co", "quadrupole_coupling_size_MHz": 136, "highest_NQR_line_MHz": 29.1}, "Al": {"Vzz_1e21_V_per_m2": -6.56, "asymmetry": 0.0, "Vzz_axis": "along c (towards a neighbouring Co)", "isotope": "27Al", "quadrupole_coupling_size_MHz": 23.3, "highest_NQR_line_MHz": 6.98}}}, "ground_state": {"method": "r²SCAN", "program": "dft", "energy_above_hull_meV_per_atom": 129, "magnetic_order": "ferromagnetic"}, "notes_on_the_results": {"notes": ["By Löwdin's projections, Al's p orbital along the axis of Vzz holds 0.94 electrons, and the two across it 0.78 each on average. These counts move charge from anions to cations, so they compare only between sites with like neighbours, and to about 0.03 electron. In our tests an imbalance of under 0.2 electron followed the gradient poorly.", "At La, Mg and Co, a coarser mesh of k-points may change the gradient by up to a quarter, or by 0.04 × 10²¹ V/m² where it is small.", "Where the asymmetry is near 1, Vzz's sign and axis say little.", "The remaining notes are on the crystal's structure and ground state.", "DFT often gives a metal weak moments that the real one lacks, so this one's may not be real."]}, "run_times": {"this_property": ["r²SCAN single point with electric field gradients (5 atoms, 2,904 k-points, spin-polarised): 57 s on 16 vCPUs (Intel Xeon).", "r²SCAN single point with electric field gradients (5 atoms, 1,372 k-points, spin-polarised): 1.9 min on 4 vCPUs (Intel Xeon).", "r²SCAN single point (5 atoms, 700 k-points, spin-polarised): 78 s on 4 vCPUs (Intel Xeon).", "Together these used 28 vCPU-minutes."]}}